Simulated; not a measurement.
{"formula": "La2O2S", "space_group": "P-3m1", "property": "relaxed structure and ground state", "method": {"name": "optB86b-vdW", "program": "VASP 6.6.1", "in_general": "The crystal is relaxed with density functional theory in VASP, a plane-wave PAW code, using optB86b-vdW, a nonlocal van der Waals functional, with spin. DFT starts from a learned potential's guess (PET-MAD or PET-OMat) where that lies near the starting structure, and from the starting structure too where the guess goes far. A few collinear magnetic orders are tried wherever a moment survives, and the relaxation keeps the starting symmetry unless such an order lowers it. All this is at 0 K, for perfectly ordered crystals, without zero-point energy, spin–orbit coupling or a Hubbard U. VASP gives the energies, forces and stresses, and our own optimiser moves the atoms and the cell, with the stress corrected for the finite cutoff."}, "values": {"volume_Å3_per_atom": 19.56, "density_g_per_cm3": 5.81, "formation_energy_eV_per_atom": -3.328, "band_gap_eV": 3.02, "least_direct_gap_eV": 3.15, "magnetic_order": "none"}, "structure": {"cell": {"a": 4.039, "c": 6.919}, "sites": [["La", "2d", "1/3", "2/3", 0.2796], ["O", "2d", "1/3", "2/3", 0.6285], ["S", "1a", 0, 0, 0]], "relaxed_in": "optB86b-vdW", "starting_structure": "a measured one from the Crystallography Open Database", "before_relaxation": {"space_group": "P-3m1", "cell": {"a": 4.049, "c": 6.939}, "sites": [["La", "2d", "1/3", "2/3", 0.2793], ["O", "2d", "1/3", "2/3", 0.6287], ["S", "1a", 0, 0, 0]]}}, "measured": ["Measured at an unlisted temperature: a = 4.049 Å and c = 6.939 Å (Morosin, Acta Crystallographica B 29, 2647, 1973; COD 2106402). The relaxed volume is 0.8% smaller. In the measured cell, the relaxed fractional coordinates put every atom within 0.01 Å of its measured place."], "notes_on_the_results": {"notes": ["Relaxed La₂O₂S: space group P-3m1, 5 atoms in the primitive cell, 19.56 Å³ per atom, 5.81 g/cm³", "Neighbours: La has 4 O (1 at 2.41 and 3 at 2.42 Å) and 3 S at 3.03 Å. O has 4 La (1 at 2.41 and 3 at 2.42 Å). S has 6 La at 3.03 Å. The shortest La–La distance is 3.84 Å.", "Formation energy: −3.328 eV per atom, from double hcp La (space group P6_3/mmc), O₂ molecules and orthorhombic S₈ (space group Fddd).", "Magnetism: no moments survive from a start with parallel spins.", "Band gap (optB86b-vdW): 3.02 eV, indirect, from A to K. The least direct gap is 3.15 eV, at Γ."]}, "run_times": {"this_calculation": ["VASP, optB86b-vdW single point, 2 runs (5 atoms): 32 s (243 k-points) and 41 s (75 k-points, spin-polarised, light settings) on 16 vCPUs.", "The learned potential PET-OMat, finite-difference Hessian to precondition DFT's relaxation (5 atoms): 10 s on 4 vCPUs (Intel Xeon).", "VASP, optB86b-vdW relaxation (5 atoms, 75 k-points, 3 steps): 46 s on 16 vCPUs (Intel Xeon).", "VASP, optB86b-vdW single point with band energies (5 atoms, 144 k-points, bands at 106 k-points): 79 s on 16 vCPUs (AMD EPYC).", "Together these used 53 vCPU-minutes."]}}